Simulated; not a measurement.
{"formula": "CaNb2O6", "space_group": "Pbcn", "property": "relaxed structure and ground state", "method": {"name": "LDA", "program": "dft", "in_general": "The crystal is relaxed with density functional theory in a plane-wave PAW code, using LDA, the local density approximation, with spin. DFT starts from a learned potential's guess (PET-MAD or PET-OMat) where that lies near the starting structure, and from the starting structure too where the guess goes far. A few collinear magnetic orders are tried wherever a moment survives, and the relaxation keeps the starting symmetry unless such an order lowers it. All this is at 0 K, for perfectly ordered crystals, without zero-point energy, spin–orbit coupling, a Hubbard U or long-range dispersion forces.", "caveats": ["Its PAW files were made for PBE, and in tests two programs' LDA formation energies typically differed by 0.01 eV per atom, and by 0.02 in oxides."]}, "structure": {"cell": {"a": 14.827, "b": 5.639, "c": 5.148}, "sites": [["Ca", "4c", 0, 0.2258, 0.25], ["Nb", "8d", 0.1646, 0.3125, 0.6947], ["O", "8d", 0.0882, 0.0897, 0.5882], ["O", "8d", 0.0973, 0.433, 0.9842], ["O", "8d", 0.242, 0.3641, 0.3705]], "relaxed_in": "LDA", "starting_structure": "a measured one from the Crystallography Open Database", "before_relaxation": {"space_group": "Pbcn", "cell": {"a": 14.926, "b": 5.752, "c": 5.204}, "sites": [["Ca", "4c", 0, 0.2244, 0.25], ["Nb", "8d", 0.1653, 0.3166, 0.7013], ["O", "8d", 0.0893, 0.0997, 0.596], ["O", "8d", 0.1003, 0.428, 0.9944], ["O", "8d", 0.2424, 0.3649, 0.3734]]}}, "values": {"volume_Å3_per_atom": 11.96, "density_g_per_cm3": 4.97, "formation_energy_eV_per_atom": -3.203, "band_gap_eV": 3.71, "least_direct_gap_eV": 3.76, "magnetic_order": "none"}, "measured": ["Measured at an unlisted temperature: a = 14.926 Å, b = 5.752 Å and c = 5.204 Å (Cummings and Simonsen, American Mineralogist 55, 90, 1970; COD 9000191). The relaxed volume is 3.7% smaller. In the measured cell, the relaxed fractional coordinates put every atom within 0.08 Å of its measured place."], "notes_on_the_results": {"notes": ["Relaxed CaNb₂O₆: space group Pbcn, 36 atoms in the primitive cell, 11.96 Å³ per atom, 4.97 g/cm³", "Neighbours: Ca has 8 O (4 at 2.31, 2 at 2.36 and 2 at 2.69 Å). Nb has 6 O (5 at 1.78 to 2.06 and 1 at 2.34 Å) [NbO₆ octahedron, uneven bonds, angles 71 to 104°]. O1 has 1 Nb at 1.78 Å and 2 Ca at 2.31 and 2.36 Å. O2 has 2 Nb at 1.92 and 2.06 Å (114° apart) and 2 Ca at 2.31 and 2.69 Å. O3 has 3 Nb (1 at 1.93, 1 at 2.05 and 1 at 2.34 Å, the nearest two 135° apart). The shortest Nb–Nb distance is 3.33 Å, Ca–Nb 3.38 Å and Ca–Ca 3.62 Å.", "Formation energy: −3.203 eV per atom, from fcc Ca (space group Fm-3m), bcc Nb (space group Im-3m) and O₂ molecules.", "Magnetism: no moments survive from a start with parallel spins.", "Band gap (LDA): 3.71 eV, indirect, from a point near k = (0, 0, 0.31) to Γ. The least direct gap is 3.76 eV, at Γ. Here k is in the reciprocal axes of the conventional cell."]}, "run_times": {"this_calculation": ["LDA single point, 2 runs (36 atoms): 31 s (100 k-points) and 82 s (24 k-points, spin-polarised) on 4 vCPUs (AMD EPYC).", "LDA relaxation (36 atoms, 24 k-points, 8 steps): 25 s on 16 vCPUs (AMD EPYC).", "LDA single point with band energies (36 atoms, 24 k-points, bands at 48 k-points): 23 s on 16 vCPUs (AMD EPYC).", "LDA single point with band energies (36 atoms, 24 k-points, bands at 11 k-points): 27 s on 4 vCPUs (AMD EPYC).", "Together these used 22 vCPU-minutes."]}}